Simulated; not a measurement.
{"material": "amorphous Si₈₁Al₁₂B₇ oxide", "nominal_atomic_percent": {"Al": 4.13, "B": 2.41, "O": 65.58, "Si": 27.88}, "how_its_cells_were_made": "The learned potential PET-MAD-S 1.6 cooled 6 melts of about 99 atoms (starting temperature 4300 to 4500 K) at 120 K/ps, with its pressure corrected to DFT's, to 45% of their starting temperature, and then to 300 K in a few ps. VASP, in r²SCAN+rVV10 without spin, then relaxed each glass's atoms and volume at 0 K. Springs kept the hot anions from pairing. So fast a quench leaves more disorder than a real glass has, and the composition may really crystallise or unmix.", "cell": "Number 2 of 6. One cell's values scatter about the glass's.", "atoms_in_the_cell": {"Al": 4, "B": 2, "O": 65, "Si": 28}, "structure": {"method": "A learned potential's quench, last relaxed in r²SCAN+rVV10 by our DFT code.", "cubic_cell_side_angstrom": 11.494, "positions_angstrom": {"Al": [[1.34, 3.74, 0.89], [8.32, 10.34, 4.16], [6.36, 4.69, 9.66], [3.97, 6.11, 4.86]], "B": [[0.27, 9.13, 6.18], [4.09, 6.04, 10.57]], "O": [[9.12, 0.02, 5.61], [11.08, 1.17, 4.35], [7.68, 11.04, 7.76], [2.66, 8.92, 3.5], [9.11, 7.56, 8.36], [6.89, 3.71, 10.97], [4.82, 1.96, 1.18], [1.48, 2.98, 4.55], [5.64, 10.72, 9.4], [5.71, 1.99, 3.64], [2.43, 4.46, 2.02], [1.2, 8.5, 11.04], [10.05, 6.85, 5.99], [6.93, 3.69, 8.31], [3.4, 7.19, 10.17], [3.71, 7.66, 5.52], [5.07, 4.28, 2.41], [9.67, 11.07, 0.21], [7.26, 6.18, 9.59], [10.12, 6.59, 3.44], [9.1, 4.65, 0.61], [0.55, 4.24, 6.57], [8.86, 8.79, 4.65], [2.53, 2.85, 11.48], [9.2, 10.7, 2.75], [7.57, 4.09, 5.76], [4.7, 5.22, 9.73], [7.1, 6.42, 6.97], [0.86, 5.56, 4.32], [11.06, 3.18, 8.63], [3.25, 9.83, 10.13], [10.01, 0.86, 9.41], [10.63, 8.89, 1.31], [3.94, 0.87, 10.48], [3.64, 6.52, 2.93], [8.84, 2.04, 7.38], [11.14, 1.01, 7.02], [2.49, 0.59, 1.18], [11.28, 6.1, 8.2], [6.74, 11.04, 4.26], [0.13, 1.22, 11.4], [9.41, 4.55, 7.44], [3.01, 4.89, 5.57], [6.81, 8.57, 8.47], [6.86, 1.44, 5.98], [11.4, 4.97, 1.88], [11.49, 10.33, 5.56], [9.06, 2.14, 0.01], [0.16, 4.19, 11.15], [2.9, 10.14, 5.87], [0.17, 11.14, 2.0], [1.15, 8.3, 5.59], [5.42, 10.08, 6.85], [4.11, 5.82, 0.45], [5.53, 5.52, 4.96], [4.5, 0.58, 5.46], [1.25, 7.36, 1.86], [10.79, 6.69, 0.06], [7.88, 6.38, 4.48], [3.56, 11.48, 8.01], [3.4, 8.51, 0.99], [10.56, 3.75, 3.86], [7.32, 2.94, 1.85], [11.15, 8.76, 7.35], [0.63, 2.29, 2.15]], "Si": [[7.54, 7.14, 8.37], [10.05, 0.99, 11.04], [2.83, 8.5, 10.93], [11.01, 4.57, 7.74], [5.92, 0.85, 4.74], [10.39, 1.8, 8.2], [4.08, 10.97, 6.56], [10.62, 5.13, 0.43], [9.22, 7.23, 4.64], [2.64, 8.74, 5.12], [10.24, 10.42, 1.6], [0.92, 0.86, 1.28], [5.74, 2.8, 2.24], [10.79, 0.25, 5.63], [2.74, 7.85, 2.3], [3.49, 1.63, 0.33], [11.05, 5.29, 3.42], [4.07, 11.09, 9.53], [6.4, 10.06, 8.14], [8.03, 0.69, 6.71], [8.06, 3.7, 7.24], [1.54, 4.43, 5.3], [0.16, 2.55, 3.74], [3.84, 5.16, 1.87], [8.07, 3.38, 0.46], [6.97, 5.61, 5.56], [10.42, 7.31, 7.5], [0.21, 7.87, 0.69]]}}, "density": {"method": "The volume that VASP's r²SCAN+rVV10 gave after the learned potential's quench.", "known_error": "It was 4% from the measured density (root mean square) in 45 oxide glasses and dense films.", "g_per_cm3": 2.14}, "thermal_conductivity": {"method": "Calculated by the harmonic theory of Allen and Feldman, in r²SCAN+rVV10 without spin, by our plane-wave PAW DFT code. That relaxed the cell's atoms again at its volume, to 0.003 eV/Å, and found its force constants by perturbation theory, at 500 eV and Γ. They were interpolated to 4×4×4 wavevectors, with the long-ranged forces of the Born charges. A mode's diffusivity sums its couplings to the others by the heat flux, and we gave that sum's delta function a Gaussian's standard deviation of 1.5 meV, which is four spacings of the lower half of the modes. The modes have Bose–Einstein statistics, and the structure is frozen at every temperature. Anharmonicity, the long free paths of sound waves, any electrons' heat and a film's interfaces are left out.", "known_error": "It usually reads low, and it failed its check on films. For about 55 bulk oxide glasses at room temperature, it gave a median 0.8 of the measured value, and 0.65 to 1.1 for eight in ten. About a quarter of those were measured as diffusivities, which we multiplied by our own heat capacities. For 19 oxide and nitride films the median was 0.8 too, but that range was 0.5 to 1.6, and it predicted the changes between one laboratory's films no better than assuming none. In–Zn and In–Ga–Zn oxides read 0.45 to 0.75, and no oxide of Hf or Zr could be checked. Other temperatures are nearly unchecked, and the cold values can be much lower still, as Si₃N₄'s was at 100 K.", "at_300_k_w_per_m_k": 0.861, "along_x_y_and_z_at_300_k_w_per_m_k": [0.845, 0.986, 0.75], "by_temperature_w_per_m_k": {"100 K": 0.444, "150 K": 0.604, "200 K": 0.716, "250 K": 0.798, "300 K": 0.861, "400 K": 0.948, "500 K": 1.0, "600 K": 1.04}}, "dielectric_response": {"method": "Perturbation theory in r²SCAN+rVV10 by our DFT code, on a shifted 2×2×2 mesh, with the ions' part from the harmonic modes at Γ. One soft mode can dominate that part in a cell.", "known_error": "These weren't themselves checked against measurements. In 356 oxide cells both constants were a median 2% above those of a method in VASP, whose static constant erred by about 25% against measured oxides. That one was 1.6 to 1.8 times too high for five of nine films with much La or Zr, and only 0.4 to 0.6 of the four highest measured constants, those of Nb₂O₅, SrTa₂O₆, LaLuO₃ and a bismuth borate.", "electronic_dielectric_constant": 2.11, "static_dielectric_constant": 4.04, "mean_born_charges_e": {"Al": 2.67, "B": 2.23, "O": -1.58, "Si": 3.14}}, "run_times": ["r²SCAN+rVV10 relaxation, perturbation theory with a field and Allen–Feldman sums in our DFT code (99 atoms): 516 s on 16 vCPUs (AMD EPYC)."]}